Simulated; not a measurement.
{"formula": "La6Ru2Zn", "space_group": "C2/m", "property": "Mössbauer parameters", "of": {"nucleus": "99Ru"}, "method": {"name": "r²SCAN", "program": "dft", "known_error": "In our tests its isomer shifts missed 11 measured ones by 0.06 mm/s on average, of a range of 1.9."}, "notes": ["The parameters are for atoms at rest. Velocities are for the γ ray of 89.4 keV. The coupling is eQVzz, for the excited level's tabulated quadrupole moment Q of +231 mb (Stone, IAEA, INDC(NDS)-0833, 2021).", "The isomer shift is against Ru metal, from the density at the nucleus by a straight line that is fitted to the measured shifts of 11 sites. Four of those are complex ions, which we calculated in salts of our own choice. We haven't compared this nucleus's calculated couplings with measured ones."], "structure": {"cell": {"a": 6.526, "b": 10.672, "c": 7.644, "beta": 96.59}, "sites": [["La", "4i", 0.2287, 0, 0.8847], ["La", "8j", 0.19, 0.3169, 0.7107], ["Ru", "4g", 0, 0.2455, 0], ["Zn", "2c", 0, 0, 0.5]], "relaxed_in": "r²SCAN", "starting_structure": "a calculated one from the Alexandria database"}, "values": {"sites": {"Ru": {"isomer_shift_mm_per_s": 0.15, "quadrupole_coupling_mm_per_s": 0.97, "Vzz_1e21_V_per_m2": 12.5, "asymmetry": 0.21, "Vzz_axis": "at 27° to its shortest bond (to La)"}}}, "ground_state": {"method": "r²SCAN", "program": "dft", "energy_above_hull_meV_per_atom": 87, "magnetic_order": "none"}, "notes_on_the_results": {"notes": ["By Löwdin's projections, Ru's d orbitals hold 7.44 electrons, and dxy + dx²−y² − (dxz + dyz)/2 − dz² is −0.04, with z along the axis of Vzz. These counts move charge from anions to cations, so they compare only between sites with like neighbours, and to about 0.03 electron. A positive imbalance makes Vzz more positive, but uneven p orbitals, which aren't counted, often outweigh it."]}, "run_times": {"this_property": ["r²SCAN single point with electric field gradients, 2 runs (9 atoms): 31 s (720 k-points) and 42 s (1,600 k-points) on 16 vCPUs.", "r²SCAN single point (9 atoms, 360 k-points): 37 s on 16 vCPUs (Intel Xeon).", "Together these used 29 vCPU-minutes."]}}